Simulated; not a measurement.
{"formula": "MoFe2Ni", "space_group": "I-4m2", "property": "plasma frequency and Fermi velocity", "method": {"name": "r²SCAN", "program": "The DFT code and BoltzTraP2 26.3.1", "known_error": "In our tests on 28 metals, its plasma frequencies missed the measured ones by 13% in the median and were mostly too high, most of all in the magnets Fe and FeSn, at 1.7 and 2.6 times the measured."}, "notes": ["BoltzTraP2 interpolated the bands from 330 irreducible k-points. The sums over the Fermi surface are at 300 K, without spin–orbit coupling. The plasma frequency is Drude's, unscreened. All electrons are taken to have one mean free path λ, which isn't calculated. Correlations that make electrons heavier are left out.", "These are the figures of the magnetic order that is given, and can change much with that order.", "The remaining notes are on the crystal's structure and ground state.", "r²SCAN puts the magnetic metals Cr, Fe and Co too low in energy beside many of their compounds, so one that has been made can seem unstable, most of all where that element is among its competing phases.", "r²SCAN can give a metal moments that are too large, or that the real one lacks, and can choose the wrong order."], "values": {"plasma_frequency_eV": 4.36, "rms_fermi_velocity_1e5_m_per_s": 3.91, "resistivity_times_mean_free_path_1e-16_ohm_m2": 10.9, "lowest_plasma_frequency_eV": 3.37, "highest_plasma_frequency_eV": 4.78, "resistivity_times_mean_free_path_along_best_axis_1e-16_ohm_m2": 9.16, "resistivity_times_mean_free_path_along_worst_axis_1e-16_ohm_m2": 17.6, "spin_polarisation_of_current_percent": -20}, "structure": {"cell": {"a": 3.611, "c": 7.47}, "sites": [["Mo", "2a", 0, 0, 0], ["Fe", "2b", 0, 0, 0.5], ["Fe", "2c", 0, 0.5, 0.25], ["Ni", "2d", 0, 0.5, 0.75]], "relaxed_in": "r²SCAN", "starting_structure": "a calculated one from the Alexandria database"}, "ground_state": {"method": "r²SCAN", "program": "dft", "energy_above_hull_meV_per_atom": 204, "magnetic_order": "ferrimagnetic"}, "notes_on_the_results": {"notes": ["The plasma frequency is 4.78 eV in the ab plane and 3.37 along c, with a root mean square of 4.36.", "The resistivity times λ is 9.16 × 10⁻¹⁶ Ω m² in the ab plane and 17.6 along c, with a harmonic mean of 10.9.", "The mean plasma frequency is 2.75 eV for the majority spin and 3.38 eV for the minority spin, which add in squares. In these sums the two spins have 0.26 and 0.32 states per eV and atom, with root-mean-square velocities of 3.65 and 4.11 × 10⁵ m/s. With one relaxation time, the current's spin polarisation is 20%, in favour of the minority spin."]}, "run_times": {"this_property": ["r²SCAN single point with band energies, 3 runs (4 atoms, 4,500 k-points, spin-polarised): from 16 s (bands at 153 k-points) to 37 s (bands at 320 k-points) on 16 vCPUs (Intel Xeon), summing to 85 s.", "BoltzTraP2, band interpolation and Boltzmann transport, 2 runs (4 atoms, 9 bands): 9 s (153 irreducible k-points) and 10 s (330 irreducible k-points) on 4 vCPUs (AMD EPYC).", "Together these used 24 vCPU-minutes."]}}